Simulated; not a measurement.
{"formula": "CeFe4P12", "space_group": "Im-3", "property": "the elastic constants, and the bulk, shear and Young's moduli", "method": {"name": "small strains, starting from the crystal as relaxed in revTPSS", "program": "VASP 6.6.1", "run_in": "revTPSS", "as_run": ["VASP strained the relaxed crystal, in revTPSS."], "in_general": "The cell is strained slightly along each independent direction, its atoms are relaxed, and the elastic constants are read from the stresses, in the ground state's own method and magnetic order. The moduli are Hill's means for a dense polycrystal at 0 K. They say how a perfect crystal gives at first, and nothing of when it yields or breaks. Our DFT code, VASP or ABINIT gives the forces and stresses, and our own scripts fit the constants to them. Outside our DFT code they also relax the atoms, and they correct VASP's stress for its cutoff."}, "notes": ["VASP strained the relaxed crystal, in revTPSS."], "structure": {"cell": {"a": 7.711}, "sites": [["Ce", "2a", 0, 0, 0], ["Fe", "8c", 0.25, 0.25, 0.25], ["P", "24g", 0, 0.1521, 0.351]], "relaxed_in": "revTPSS", "starting_structure": "a calculated one from the Materials Project"}, "values": {"bulk_modulus_in_GPa": 171, "shear_modulus_in_GPa": 142, "Young's_modulus_in_GPa": 333}, "notes_on_the_results": {"notes": ["Elastic constants in GPa (atoms relaxed under strains of about 1%): C₁₁ = 379, C₁₂ = 67.3, C₄₄ = 133.", "A polycrystal, by Hill's mean: bulk modulus 171 GPa, shear modulus 142 GPa, Young's modulus 333 GPa, Poisson's ratio 0.18."]}, "run_times": {"this_calculation": ["The learned potential PET-OMat, finite-difference Hessian to precondition DFT's relaxation, 2 runs (17 atoms): 16 to 18 s each on 4 vCPUs (AMD EPYC).", "VASP, revTPSS relaxation in a fixed cell for the elastic constants, 2 runs (17 atoms, 6×6×6 k-mesh, 3 steps): 57 to 74 min each on 16 vCPUs (AMD EPYC).", "Together these used 35 vCPU-hours."]}}